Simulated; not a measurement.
{"series": "Permittivity and gap: perovskite ATiO₃ with 1 Ga for Ti and 1 Nb for Ti in 8 formula units, in the lowest arrangement found, stress-free", "what_changes": "A", "about": "These values are gathered from the members' own records, and the series may have further members that aren't given here. A pair of members is compared in the methods that have both. The methods disagree on it if two put it in opposite orders, each by more than any stated margin, and it's otherwise too close to tell if one is within that margin. Signs are counted likewise. A percentage is null where the mean size is within the margin. Agreement between methods doesn't show that they're right.", "quantities": [{"quantity": "1000 over the mean static permittivity", "methods_and_checks": [{"for": ["Ba"], "about": "DFT in VASP at 0 K, in small ordered cells, from structures that the learned potential PET-MAD proposed. Each functional has its own relaxations. A ferroelectric cell's permittivity is that of one frozen domain. So a dopant or strain that makes it more polar can lower it here, and yet raise it at room temperature, by bringing the Curie point nearer. No such permittivity has a check against measurements. Of the checks against measurements that bear on such cells, r²SCAN+rVV10 passed 2 and missed 3, as the members' records say. It missed the check of changes with doping and alloying. A doped cell is one arrangement in one shape of cell, either of which can decide the sign of a change."}, {"for": ["Ca"], "about": "DFT in VASP at 0 K, in small ordered cells, from structures that the learned potential PET-MAD proposed. Each functional has its own relaxations. A ferroelectric cell's permittivity is that of one frozen domain. So a dopant or strain that makes it more polar can lower it here, and yet raise it at room temperature, by bringing the Curie point nearer. No such permittivity has a check against measurements. Of the checks against measurements that bear on such cells, r²SCAN+rVV10 passed 2 and missed 3, as the members' records say. It missed the check of changes with doping and alloying. A doped cell is one arrangement in one shape of cell, either of which can decide the sign of a change. Undoped CaTiO₃'s permittivity in r²SCAN+rVV10 is about 290 to 590 along its axes, against a measured 170 at room temperature (quoted by Železný and others)."}, {"for": ["Sr"], "about": "DFT in VASP at 0 K, in small ordered cells, from structures that the learned potential PET-MAD proposed. Each functional has its own relaxations. A ferroelectric cell's permittivity is that of one frozen domain. So a dopant or strain that makes it more polar can lower it here, and yet raise it at room temperature, by bringing the Curie point nearer. No such permittivity has a check against measurements. Of the checks against measurements that bear on such cells, r²SCAN+rVV10 passed 2 and missed 3, as the members' records say. It missed the check of changes with doping and alloying. A doped cell is one arrangement in one shape of cell, either of which can decide the sign of a change. Undoped SrTiO₃ is slightly ferroelectric here in r²SCAN+rVV10 and PBEsol, but not in the LDA, so a change that undoes this can raise its permittivity. The real crystal isn't polar even when cold, because of its ions' quantum motion, which is left out here."}], "members": [{"member": "Ba", "note": "As the cell repeats, its added Nb and Ga atoms form endless rows of sites under 4 Å apart. By formal charges, its ions' shifts give a polarisation in µC/cm² of 16 in r²SCAN+rVV10, 15.6 in PBEsol and 11.6 in the LDA. Its own record lists a doubt.", "r²SCAN+rVV10": 15.4, "PBEsol": 14.4, "LDA": 11.3}, {"member": "Ca", "note": "As the cell repeats, its added Nb and Ga atoms form endless rows of sites under 4 Å apart. By formal charges, its ions' shifts give a polarisation in µC/cm² of 3.5 in r²SCAN+rVV10, 4.5 in PBEsol and 1.3 in the LDA. Its own record lists a doubt.", "r²SCAN+rVV10": 5.2, "PBEsol": 5.6, "LDA": 5.5}, {"member": "Sr", "note": "As the cell repeats, its added Nb and Ga atoms form endless rows of sites under 4 Å apart. By formal charges, its ions' shifts give a polarisation in µC/cm² of 5.9 in r²SCAN+rVV10, 7.8 in PBEsol and 4 in the LDA. Its own record lists a doubt.", "r²SCAN+rVV10": 2.4, "PBEsol": 5.1, "LDA": 5.1}], "agreement": {"margin": 0.4, "all methods": {"on_each_member's_sign": {"agree": 3, "disagree": 0}, "on_each_pair's_order": {"agree": 2, "disagree": 0, "too_close_to_tell": 1}}, "PBEsol against r²SCAN+rVV10": {"on_each_member's_sign": {"agree": 3, "disagree": 0}, "on_each_pair's_order": {"agree": 3, "disagree": 0}, "mean_difference": 0.7, "mean_absolute_difference_as_percent_of_the_mean_size": 17.8, "mean_absolute_difference_in_changes_between_members_as_percent_of_their_mean_size": 28.5}, "LDA against r²SCAN+rVV10": {"on_each_member's_sign": {"agree": 3, "disagree": 0}, "on_each_pair's_order": {"agree": 2, "disagree": 0, "too_close_to_tell": 1}, "mean_difference": -0.367, "mean_absolute_difference_as_percent_of_the_mean_size": 30.9, "mean_absolute_difference_in_changes_between_members_as_percent_of_their_mean_size": 52.3}}}, {"quantity": "the permittivity between fields of ±1 MV/cm along the most polarisable axis", "methods_and_checks": ["DFT in VASP at 0 K, in small ordered cells, from structures that the learned potential PET-MAD proposed. Each functional has its own relaxations. Of the checks against measurements that bear on such cells, r²SCAN+rVV10 passed none and missed 1, as the members' records say. A doped cell is one arrangement in one shape of cell, either of which can decide the sign of a change."], "members": [{"member": "Ba", "note": "As the cell repeats, its added Nb and Ga atoms form endless rows of sites under 4 Å apart. The field switches it in every functional. Its own record lists a doubt.", "r²SCAN+rVV10": 123.0, "PBEsol": 128.0, "LDA": 171.0}, {"member": "Ca", "note": "As the cell repeats, its added Nb and Ga atoms form endless rows of sites under 4 Å apart. The field switches it in PBEsol. Its own record lists a doubt.", "r²SCAN+rVV10": 149.0, "PBEsol": 160.0, "LDA": 120.0}, {"member": "Sr", "note": "As the cell repeats, its added Nb and Ga atoms form endless rows of sites under 4 Å apart. The field switches it in r²SCAN+rVV10 and PBEsol. Its own record lists a doubt.", "r²SCAN+rVV10": 173.0, "PBEsol": 196.0, "LDA": 148.0}], "agreement": {"margin": 4.4, "all methods": {"on_each_member's_sign": {"agree": 3, "disagree": 0}, "on_each_pair's_order": {"agree": 1, "disagree": 2}}, "PBEsol against r²SCAN+rVV10": {"on_each_member's_sign": {"agree": 3, "disagree": 0}, "on_each_pair's_order": {"agree": 3, "disagree": 0}, "mean_difference": 13.0, "mean_absolute_difference_as_percent_of_the_mean_size": 8.8, "mean_absolute_difference_in_changes_between_members_as_percent_of_their_mean_size": 36.0}, "LDA against r²SCAN+rVV10": {"on_each_member's_sign": {"agree": 3, "disagree": 0}, "on_each_pair's_order": {"agree": 1, "disagree": 2}, "mean_difference": -2.0, "mean_absolute_difference_as_percent_of_the_mean_size": 22.9, "mean_absolute_difference_in_changes_between_members_as_percent_of_their_mean_size": 154.0}}}, {"quantity": "the gap, in eV", "methods_and_checks": ["DFT in VASP at 0 K, in small ordered cells, from structures that the learned potential PET-MAD proposed. Each functional has its own relaxations, but for the hybrids and any G₀W₀, which are on the r²SCAN+rVV10 structures. Of the checks against measurements that bear on such cells, HSE06 passed 1 and missed none, as the members' records say. A doped cell is one arrangement in one shape of cell, either of which can decide the sign of a change."], "members": [{"member": "Ba", "note": "As the cell repeats, its added Nb and Ga atoms form endless rows of sites under 4 Å apart. Its own record lists a doubt.", "r²SCAN+rVV10": 2.33, "PBEsol": 1.95, "LDA": 1.85, "HSE06": 3.41, "dielectric-dependent hybrid": 3.47}, {"member": "Ca", "note": "As the cell repeats, its added Nb and Ga atoms form endless rows of sites under 4 Å apart. Its own record lists a doubt.", "r²SCAN+rVV10": 2.74, "PBEsol": 2.4, "LDA": 2.34, "HSE06": 3.88, "dielectric-dependent hybrid": 3.91}, {"member": "Sr", "note": "As the cell repeats, its added Nb and Ga atoms form endless rows of sites under 4 Å apart. Its own record lists a doubt.", "r²SCAN+rVV10": 2.39, "PBEsol": 2.07, "LDA": 2.0, "HSE06": 3.49, "dielectric-dependent hybrid": 3.53}], "agreement": {"margin": 0.02, "all methods": {"on_each_member's_sign": {"agree": 3, "disagree": 0}, "on_each_pair's_order": {"agree": 3, "disagree": 0}}, "PBEsol against r²SCAN+rVV10": {"on_each_member's_sign": {"agree": 3, "disagree": 0}, "on_each_pair's_order": {"agree": 3, "disagree": 0}, "mean_difference": -0.347, "mean_absolute_difference_as_percent_of_the_mean_size": 13.9, "mean_absolute_difference_in_changes_between_members_as_percent_of_their_mean_size": 14.6}, "LDA against r²SCAN+rVV10": {"on_each_member's_sign": {"agree": 3, "disagree": 0}, "on_each_pair's_order": {"agree": 3, "disagree": 0}, "mean_difference": -0.423, "mean_absolute_difference_as_percent_of_the_mean_size": 17.0, "mean_absolute_difference_in_changes_between_members_as_percent_of_their_mean_size": 22.0}, "HSE06 against r²SCAN+rVV10": {"on_each_member's_sign": {"agree": 3, "disagree": 0}, "on_each_pair's_order": {"agree": 3, "disagree": 0}, "mean_difference": 1.11, "mean_absolute_difference_as_percent_of_the_mean_size": 44.5, "mean_absolute_difference_in_changes_between_members_as_percent_of_their_mean_size": 14.6}, "dielectric-dependent hybrid against r²SCAN+rVV10": {"on_each_member's_sign": {"agree": 3, "disagree": 0}, "on_each_pair's_order": {"agree": 3, "disagree": 0}, "mean_difference": 1.15, "mean_absolute_difference_as_percent_of_the_mean_size": 46.2, "mean_absolute_difference_in_changes_between_members_as_percent_of_their_mean_size": 7.3}}}]}